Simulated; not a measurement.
{"formula": "CsKSiO3", "space_group": "P-1", "property": "spin–orbit splittings at the band edges", "method": {"name": "r²SCAN with spin–orbit coupling", "program": "dft", "known_error": "In our tests on 11 semiconductors with no atom heavier than tellurium, r²SCAN's split-off energies were typically 5% under the measured ones (in Carrier and Wei, arXiv:cond-mat/0403409), while its gaps are usually too narrow, and its spin splittings have had only one test against measurement (Sakano et al., arXiv:1205.3005)."}, "notes": ["The bands, and so the gap, were made self-consistent with spin–orbit coupling, with no atom moved.", "The crystal has an inversion, which with time reversal keeps every level twofold, so no band's spins are split.", "Coordinates of k are in the reciprocal axes of the conventional cell.", "The remaining notes are on the crystal's structure and ground state.", "The gap in r²SCAN is typically 20 to 30% too narrow, by our tests."], "values": {"r²SCAN_gap_without_the_coupling_eV": 4.68, "r²SCAN_gap_with_the_coupling_eV": 4.68, "valence_top_at": "zone-boundary point k = (0, 0.5, 0)", "conduction_bottom_at": "Γ", "valence_spin_splitting_meV": 0, "valence_spin_splitting_coefficient_α_eV_Å": 0, "conduction_spin_splitting_meV": 0, "conduction_spin_splitting_coefficient_α_eV_Å": 0}, "structure": {"cell": {"a": 6.174, "b": 6.412, "c": 6.847, "alpha": 78.12, "beta": 69.4, "gamma": 62.77}, "sites": [["Cs", "2i", 0.2017, 0.4059, 0.2069], ["K", "2i", 0.4489, 0.7827, 0.3474], ["Si", "2i", 0.1285, 0.9387, 0.8202], ["O", "2i", 0.1678, 0.1236, 0.6326], ["O", "2i", 0.186, 0.9776, 0.0355], ["O", "2i", 0.2686, 0.6698, 0.7629]], "relaxed_in": "r²SCAN", "starting_structure": "a calculated one from the Open Quantum Materials Database"}, "ground_state": {"method": "r²SCAN", "program": "dft", "energy_above_hull_meV_per_atom": 28, "magnetic_order": "none"}, "notes_on_the_results": {"notes": ["Without the coupling, neither edge is a threefold level that lies clear of the other bands, so no split-off energy is given."]}, "run_times": {"this_property": ["r²SCAN+SOC single point with band energies (12 atoms, 48 k-points, with a search for the band edges over many further k-points): 13 s on 16 vCPUs (Intel Xeon)."]}}